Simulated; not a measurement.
{"formula": "Ba2LuOsO6", "space_group": "Fm-3m", "property": "orbital make-up of the electronic states", "method": {"name": "r²SCAN, with Löwdin's projections of the states", "program": "our DFT code", "known_error": "In our tests on 61 crystals, our DFT code and VASP agreed within 0.05 eV on a centre and 1 point on a share nine times in ten, but another choice of orbitals often changes a share by 10 to 60% of itself, and typically moves a centre by 0.1 eV, or by 0.3 for an early metal's d and 0.7 for a metal's p."}, "notes": ["Our DFT code projects the states on free atoms' orbitals, made orthogonal by Löwdin's method, and our own script averages over energy, so counts and shares are approximate.", "A shell's centre is the mean energy of the middle 80% of its filled states, over all its element's atoms, and its marks are the means around their 10% and 90% points. Its count includes its share of the bonds, so a formally empty shell has one too.", "What a shell has below the lowest energy that is counted, as in the 2s bands of N, O and F, is left out, so its count can be short.", "Energies are from the valence-band top, and states are counted down to −12 eV, or −17 for Ba 5p. A shell may have gaps between its marks, so its centre is a mean and needn't be a level. Weight in a distant band can pull a mark far out, and the centre too.", "The shares of the highest filled and the lowest empty state are means over any states that are degenerate with them. Those within 0.3 eV can differ, since a flatter band nearby can outweigh that state.", "The rest of the states lies in shells that aren't named, such as most elements' outer s, or in no orbital, as between the atoms. Most metals' empty p shells aren't projected on, so their neighbours' counts and shares take in part of that weight.", "The empty d shell of Ba is projected on for the shares, and not for the counts.", "The d shells of Ba and Lu are wide enough to take in part of the neighbours' states, so their weight in the filled states can be too high.", "r²SCAN puts Lu's filled 4f levels too high, so their centre is too shallow.", "These states are calculated without spin–orbit coupling, which would split Ba 5p, Lu 4f and Os 5d.", "The remaining notes are on the crystal's structure and ground state.", "The magnetic orders were compared without spin–orbit coupling, which is strong on Os, and can change which is lowest.", "r²SCAN can choose the wrong magnetic order, or give one to a crystal that really has none."], "caution": "The crystal's structure or ground state is in some doubt; see the notes after the results.", "values": {"filled_shells": {"Ba 5p": {"electrons_per_atom": 5.9, "centre_eV": -12.11, "lower_mark_eV": -12.4, "upper_mark_eV": -11.1}, "Lu 5d": {"electrons_per_atom": 1.3, "centre_eV": -3.98, "lower_mark_eV": -6.4, "upper_mark_eV": -1.7}, "Lu 4f": {"electrons_per_atom": 14.0, "centre_eV": -3.06, "lower_mark_eV": -3.5, "upper_mark_eV": -2.4}, "Os 5d": {"electrons_per_atom": 5.2, "centre_eV": -4.52, "lower_mark_eV": -6.5, "upper_mark_eV": -0.4}, "O 2p": {"electrons_per_atom": 5.0, "centre_eV": -3.55, "lower_mark_eV": -6.1, "upper_mark_eV": -1.7}}, "shares_within_0.3_eV_of_the_valence_band_top_percent": {"O 2p": 47, "Os 5d": 46, "Ba 5d": 3, "Lu 5d": 1, "Lu 4f": 1, "the rest": 2}, "shares_within_0.3_eV_of_the_conduction_band_bottom_percent": {"Os 5d": 64, "O 2p": 17, "Lu 5d": 13, "Ba 5d": 5, "the rest": 2}, "shares_of_the_highest_filled_state_percent": {"O 2p": 50, "Os 5d": 46, "Ba 5d": 2, "the rest": 1}, "shares_of_the_lowest_empty_state_percent": {"Os 5d": 65, "Lu 5d": 16, "O 2p": 12, "Ba 5d": 5, "the rest": 2}}, "structure": {"cell": {"a": 8.3}, "sites": [["Ba", "8c", 0.25, 0.25, 0.25], ["Lu", "4a", 0, 0, 0], ["Os", "4b", 0.5, 0.5, 0.5], ["O", "24e", 0.2629, 0, 0]], "relaxed_in": "r²SCAN", "starting_structure": "a calculated one from the Alexandria database"}, "ground_state": {"method": "r²SCAN", "program": "our DFT code", "energy_above_hull_meV_per_atom": 0, "magnetic_order": "antiferromagnetic"}, "notes_on_the_results": {"notes": ["The highest energy at which Ba 5p holds most of the states is −11.87 eV, and the next band begins 4.85 eV above that.", "The remaining notes are on the crystal's structure and ground state.", "Without a U, the gap in r²SCAN of a compound with moments on an open d shell can be several times too narrow."]}, "run_times": {"this_property": ["Our DFT code, r²SCAN single point with density of states, 2 runs (20 atoms, 100 k-points, 700-point k-mesh for the density of states, spin-polarised): 83 to 96 s each on 16 vCPUs (Intel Xeon).", "Of these, the runs added for the analysis of the shells (methods run: r²SCAN) used 22 vCPU-minutes.", "Of these, the runs added for the analysis of the band edges (methods run: r²SCAN) used 26 vCPU-minutes.", "A calculation may also rest on runs that weren't added for it."]}}